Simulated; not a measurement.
{"formula": "InVO4", "space_group": "C2/m", "property": "core-level shift in X-ray photoemission", "of": {"line": "In 3d", "reference": "indium, in space group 139"}, "method": {"name": "r²SCAN without spin–orbit coupling, with a core electron taken out of one atom in a supercell of 72 atoms, and the valence electrons relaxed (ΔSCF). Our own script subtracts the reference crystal's result", "program": "VASP 6.6.1, with our DFT code and pydefect 0.10.1 for a charged supercell's images", "known_error": "In our tests on 16 lines of oxides with a gap, 11 shifts were 0.4 to 1.5 eV above the measured ones, by 1.1 on average, and the others, which were Ti's and those of the narrow-gap Bi₂O₂Se, were up to 0.8 below them."}, "notes": ["The hole leaves the supercell charged. The screening part includes a correction of +0.41 eV for its periodic images, with the electrons' permittivity of 4.1 to 6.3 that our DFT code gives in r²SCAN.", "Counted from the valence band's top, as the known error's measurements of such crystals are too, a shift tells as much of that top as of the atom's charge. Counted from the Fermi level, as most spectra are, the line would lie higher by up to that top's real distance from the conduction band. The top is r²SCAN's, whose error differs between kinds of state, so a small shift between two crystals with unlike tops may be the functional's.", "A positive shift is a higher binding energy than the reference's. The initial-state part is from the level's depth in the ground state, and the screening part is positive where the hole is screened less well than in the reference. Satellites, vibrations and surfaces are left out.", "The level's depth is from the crystal's own cell, and the screening part from two runs of the supercell with the same settings, with the hole and without. There the hole's atom is a species of its own, and the others may have softer PAW files.", "The reference was calculated at its measured structure.", "The remaining notes are on the crystal's structure and ground state.", "A crystal with this formula and space group has been made, but this one began from another, predicted structure, and needn't have the same arrangement of atoms.", "In our tests on thirteen oxides of pentavalent V, the gap in r²SCAN was from 13% narrower than the measured one to 30% wider, and more often wider."], "structure": {"cell": {"a": 12.863, "b": 3.71, "c": 6.873, "beta": 106.64}, "sites": [["In", "4i", 0.1948, 0, 0.2923], ["V", "4i", 0.0944, 0, 0.7224], ["O", "4i", 0.0439, 0, 0.3523], ["O", "4i", 0.1299, 0, -0.0266], ["O", "4i", 0.2397, 0, 0.6473], ["O", "4i", 0.3824, 0, 0.3101]], "relaxed_in": "r²SCAN", "starting_structure": "a guess, made by putting other elements into a known structure and scaling its cell"}, "values": {"binding_energy_from_the_valence_band_top_eV": 442.76, "binding_energy_shift_eV": -1.14, "initial_state_part_eV": -2.69, "screening_part_eV": 1.56, "counted_from": "the valence band's top", "reference_counted_from": "the Fermi level"}, "ground_state": {"method": "r²SCAN", "program": "our DFT code", "energy_above_hull_meV_per_atom": 112, "magnetic_order": "none"}, "notes_on_the_results": {"notes": ["The remaining notes are on the crystal's structure and ground state.", "The crystal lies 112 meV per atom above another structure of this formula, a measured one (COD 2106117) in space group Cmcm."]}, "run_times": {"this_property": ["Our DFT code, r²SCAN DFPT permittivity and Born charges with their ground state (12 atoms, 135 k-points, further k-points of its own for the field's response): 10 s on 16 vCPUs (AMD EPYC).", "pydefect, image-charge correction: 1 s on 4 vCPUs (Intel Xeon).", "Its runs, timed or not, include those on its reference."]}}